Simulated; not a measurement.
{"formula": "Ag3PO4", "space_group": "P-43n", "property": "relaxed structure and ground state", "method": {"name": "LAK", "program": "VASP 6.6.1", "in_general": "The crystal is relaxed with density functional theory in VASP, a plane-wave PAW code, using LAK, a meta-GGA functional, with spin. DFT starts from a learned potential's guess (PET-MAD or PET-OMat) where that lies near the starting structure, and from the starting structure too where the guess goes far. A few collinear magnetic orders are tried wherever a moment survives, and the relaxation keeps the starting symmetry unless such an order lowers it. All this is at 0 K, for perfectly ordered crystals, without zero-point energy, spin–orbit coupling, a Hubbard U or long-range dispersion forces. VASP gives the energies, forces and stresses, and our own optimiser moves the atoms and the cell, with the stress corrected for the finite cutoff."}, "values": {"volume_Å3_per_atom": 14.28, "density_g_per_cm3": 6.08, "formation_energy_eV_per_atom": -1.386, "band_gap_eV": 0.77, "least_direct_gap_eV": 0.9, "magnetic_order": "none"}, "structure": {"cell": {"a": 6.114}, "sites": [["Ag", "6c", 0.25, 0.5, 0], ["P", "2a", 0, 0, 0], ["O", "8e", 0.1465, 0.1465, 0.1465]], "relaxed_in": "LAK", "starting_structure": "a measured one from the Crystallography Open Database", "before_relaxation": {"space_group": "P-43n", "cell": {"a": 6.026}, "sites": [["Ag", "6c", 0.25, 0.5, 0], ["P", "2a", 0, 0, 0], ["O", "8e", 0.1486, 0.1486, 0.1486]]}}, "measured": ["Measured at an unlisted temperature: a = 6.026 Å (Masse et al., Zeitschrift für Kristallographie 144, 76, 1976; COD 1007043). The relaxed volume is 4.5% larger. In the measured cell, the relaxed fractional coordinates put every atom within 0.03 Å of its measured place."], "notes_on_the_results": {"notes": ["Relaxed Ag₃PO₄: space group P-43n, 16 atoms in the primitive cell, 14.28 Å³ per atom, 6.08 g/cm³", "Neighbours: Ag has 4 O at 2.42 Å and 2 Ag at 3.06 Å [AgO₄, with angles of 94 and 150°]. P has 4 O at 1.55 Å. O has 1 P at 1.55 Å and 3 Ag at 2.42 Å.", "Formation energy: −1.386 eV per atom, from fcc Ag (space group Fm-3m), black P (space group Cmce; measured enthalpies start from red P or else from white P, which lies higher) and O₂ molecules.", "Magnetism: no moments. No lower state came from starting with parallel or opposed spins.", "Band gap (LAK): 0.77 eV, indirect, from M to Γ. The least direct gap is 0.90 eV, at Γ."]}, "run_times": {"this_calculation": ["VASP, LAK single point, 5 runs (16 atoms): from 99 s (54 k-points, light settings) to 4.7 min (54 k-points, spin-polarised, light settings) on 4 vCPUs, summing to 15 min.", "The learned potential PET-OMat, finite-difference Hessian to precondition DFT's relaxation (16 atoms): 10 s on 4 vCPUs (AMD EPYC).", "VASP, LAK relaxation (16 atoms, 54 k-points, 4 steps): 7.3 min on 4 vCPUs (Intel Xeon).", "VASP, LAK single point with band energies (16 atoms, 5×5×5 k-mesh, bands at 42 k-points): 9.1 min on 4 vCPUs (Intel Xeon).", "Together these used 2.1 vCPU-hours."]}}